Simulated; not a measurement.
{"formula": "La3Mn2Sn7", "space_group": "Cmmm", "property": "Bader charges", "method": {"name": "r²SCAN, with Bader's analysis of the density", "program": "our DFT code", "known_error": "In our tests on over 100 crystals, our DFT code's and VASP's mean charges of an element differed by 0.01 e in the median, and by about 0.3 e at most, in perchlorates, where our DFT code's match a calculation with all the electrons."}, "notes": ["Sites are numbered by element in the order of the structure's list, and are given only where an element's atoms differ by 0.05 e or more.", "A Bader charge is not an oxidation state: in a salt it's usually smaller, and in an alloy it also counts how the atoms share the space.", "Our own script averages the atoms' charges, and gives any maximum of the density on a bond between two like atoms of a non-metal or metalloid to those atoms.", "Electrons between the atoms, as in an electride, count as an atom's unless the density has a maximum there.", "The values leave out spin–orbit coupling.", "The remaining notes are on the crystal's structure and ground state.", "r²SCAN puts grey tin, the reference for Sn, about 0.1 eV per atom too far below white tin, the metal (against the real difference in Mehl et al., arXiv:2010.07168). So a metal's formation energy can be about 0.1 eV too high for each Sn atom, as our fit to measured intermetallics also finds, with a wide scatter. That changes its energy above the hull only where elemental Sn is a competing phase.", "r²SCAN can give a metal moments that are too large, or that the real one lacks, and can choose the wrong order."], "caution": "The crystal's structure or ground state is in some doubt; see the notes after the results.", "values": {"mean_charges_e": {"La": 1.43, "Mn": 0.18, "Sn": -0.67}, "charges_of_unlike_sites_e": {"La1": 1.35, "La2": 1.47, "Sn1": -0.36, "Sn2": -0.97, "Sn3": -0.59, "Sn4": -0.6}, "mean_basin_volumes_Å3": {"La": 24.7, "Mn": 16.3, "Sn": 30.3}}, "structure": {"cell": {"a": 4.735, "b": 28.35, "c": 4.745}, "sites": [["La", "2a", 0, 0, 0], ["La", "4j", 0, 0.3171, 0.5], ["Mn", "4i", 0, 0.128, 0], ["Sn", "2c", 0.5, 0, 0.5], ["Sn", "4i", 0, 0.2208, 0], ["Sn", "4i", 0, 0.4132, 0], ["Sn", "4j", 0, 0.0866, 0.5]], "relaxed_in": "r²SCAN", "starting_structure": "a guess, made by putting other elements into another crystal's structure, and relaxing or resizing it with learned potentials"}, "ground_state": {"method": "r²SCAN", "program": "our DFT code", "energy_above_hull_meV_per_atom": 46, "magnetic_order": "antiferromagnetic"}, "notes_on_the_results": {"notes": ["The remaining notes are on the crystal's structure and ground state.", "In its magnetic order, a distortion strains the crystal by up to 0.3% and shifts atoms by up to 0.02 Å, which is averaged out in the structure that is given."]}, "run_times": {"this_property": ["Our DFT code, r²SCAN single point with Bader charges (24 atoms, 180 k-points, spin-polarised): 1.8 min on 16 vCPUs (Intel Xeon)."]}}